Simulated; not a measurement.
{"formula": "VMo2Se2S4", "space_group": "P3m1", "property": "band gap", "method": {"name": "HSE06, without phonons or spin–orbit coupling", "program": "dft", "known_error": "In our tests on 44 magnetic insulators of 3d metals, HSE06 missed the measured gap, mostly an edge of absorption, by 0.7 eV on average, and was usually too wide."}, "notes": ["The least direct gap is taken within one spin.", "HSE06 can open a false gap in a magnetic chalcogenide, pnictide or intermetallic compound of V, Cr, Fe, Co or Ni that is really a metal, or make a real gap far too wide: in one of our tests three times the measured one.", "The remaining notes are on the crystal's structure and ground state.", "r²SCAN+rVV10 can choose the wrong magnetic order, or give one to a crystal that really has none."], "caution": "The crystal's structure or ground state is in some doubt; see the notes after the results.", "structure": {"cell": {"a": 3.217, "c": 19.426}, "sites": [["V", "1a", 0, 0, 0], ["Mo", "1a", 0, 0, 0.3549], ["Mo", "1b", "1/3", "2/3", 0.6732], ["Se", "1b", "1/3", "2/3", 0.083], ["Se", "1b", "1/3", "2/3", 0.917], ["S", "1a", 0, 0, 0.5938], ["S", "1a", 0, 0, 0.7526], ["S", "1b", "1/3", "2/3", 0.2755], ["S", "1b", "1/3", "2/3", 0.4343]], "relaxed_in": "r²SCAN+rVV10", "starting_structure": "a calculated one from the Alexandria database"}, "values": {"band_gap_eV": 0.88, "gap_type": "between opposite spins", "valence_top_at": "A", "conduction_bottom_at": "M", "least_direct_gap_eV": 1.38, "least_direct_gap_at": "H"}, "ground_state": {"method": "r²SCAN+rVV10", "program": "dft", "energy_above_hull_meV_per_atom": 29, "band_gap_eV": 0.21, "magnetic_order": "ferromagnetic", "kind_of_order_is_decided_in_this_method": false}, "notes_on_the_results": {"notes": ["The valence top is in the majority spin, and the conduction bottom in the other.", "The remaining notes are on the crystal's structure and ground state.", "The magnetic order is undecided, since the lowest states are too close to rank with confidence.", "Calculated moments can open a gap as narrow as this crystal's in one that is really a metal, as r²SCAN's do in TaSe₂, though a real gap may also be wider."]}, "run_times": {"this_property": ["HSE06 single point with band energies (9 atoms, 98 k-points, bands at 6 k-points, spin-polarised): 90 s on 16 vCPUs (AMD EPYC).", "PBEsol+U single point (9 atoms, 25 k-points, spin-polarised): 7 s on 4 vCPUs (AMD EPYC).", "HSE06 single point (9 atoms, 98 k-points, spin-polarised): 70 s on 16 vCPUs (AMD EPYC).", "Together these used 43 vCPU-minutes."]}}